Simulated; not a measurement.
{"formula": "PdZn2In", "space_group": "Cmcm", "property": "plasma frequency and Fermi velocity", "method": {"name": "r²SCAN", "program": "The DFT code and BoltzTraP2 26.3.1", "known_error": "In our tests on 28 metals, its plasma frequencies missed the measured ones by 13% in the median and were mostly too high, most of all in the magnets Fe and FeSn, at 1.7 and 2.6 times the measured."}, "notes": ["BoltzTraP2 interpolated the bands from 264 irreducible k-points. The sums over the Fermi surface are at 300 K, without spin–orbit coupling. The plasma frequency is Drude's, unscreened. All electrons are taken to have one mean free path λ, which isn't calculated. Correlations that make electrons heavier are left out."], "values": {"plasma_frequency_eV": 6.87, "rms_fermi_velocity_1e5_m_per_s": 10.1, "resistivity_times_mean_free_path_1e-16_ohm_m2": 11.3, "lowest_plasma_frequency_eV": 5.99, "highest_plasma_frequency_eV": 7.75, "resistivity_times_mean_free_path_along_best_axis_1e-16_ohm_m2": 9.9, "resistivity_times_mean_free_path_along_worst_axis_1e-16_ohm_m2": 13.1}, "structure": {"cell": {"a": 3.371, "b": 9.67, "c": 8.35}, "sites": [["Pd", "4c", 0, 0.2399, 0.25], ["Zn", "8f", 0, 0.3598, 0.5356], ["In", "4c", 0, 0.9612, 0.25]], "relaxed_in": "r²SCAN", "starting_structure": "a calculated one from the Alexandria database"}, "ground_state": {"method": "r²SCAN", "program": "dft", "energy_above_hull_meV_per_atom": 105, "magnetic_order": "none"}, "notes_on_the_results": {"notes": ["The plasma frequency is 7.75 eV along c, 6.75 along a and 5.99 along b, with a root mean square of 6.87. On their own k-mesh, these sums have 0.30 states per eV and atom at the Fermi level.", "The resistivity times λ is 9.90 × 10⁻¹⁶ Ω m² along c, 11.3 along a and 13.1 along b, with a harmonic mean of 11.3."]}, "run_times": {"this_property": ["r²SCAN single point with band energies (8 atoms, 324 k-points, bands at 114 k-points): 13 s on 4 vCPUs (AMD EPYC).", "r²SCAN single point with band energies, 2 runs (8 atoms, 324 k-points): 10 s (bands at 264 k-points) and 18 s (bands at 320 k-points) on 16 vCPUs (Intel Xeon).", "BoltzTraP2, band interpolation and Boltzmann transport, 2 runs (8 atoms, 6 bands): 12 s (114 irreducible k-points) and 14 s (264 irreducible k-points) on 4 vCPUs (Intel Xeon).", "Together these used 10 vCPU-minutes."]}}